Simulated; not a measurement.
{"formula": "Ga3Sn(BO3)4", "space_group": "R32", "property": "Mössbauer parameters", "of": {"nucleus": "119Sn"}, "method": {"name": "r²SCAN", "program": "dft", "known_error": "In our tests its isomer shifts missed 27 measured ones by 0.12 mm/s on average, and its splittings were typically a quarter off, and too large for tin(II)."}, "notes": ["The parameters are for atoms at rest. Velocities are for the γ ray of 23.87 keV. The splitting has the sign of eQVzz, for the excited level's tabulated quadrupole moment Q of −132 mb (Stone, IAEA, INDC(NDS)-0833, 2021).", "The hyperfine field rests on the calculated magnetic order, leaves out its orbital and dipolar parts, and isn't given as a value. At Sb in Pd₂MnSb it was 15% too large (Phys. Rev. C 13, OSTI 7362589).", "The isomer shift is against CaSnO₃ or SnO₂, from the density at the nucleus by a straight line that is fitted to the measured shifts of 27 sites. How well it ranks similar crystals hasn't been tested.", "Spin–orbit coupling is left out, which can move the gradients at and beside Sn. In our tests it moved some heavy elements' by next to nothing, and Bi's in Bi₂Se₃ by over half.", "The gradients are those of the magnetic state, whose order, uneven filling of the orbitals or slight distortion can give a site a gradient or an asymmetry that the structure's symmetry forbids.", "The remaining notes are on the crystal's structure and ground state.", "A non-collinear magnetic order, of which none was calculated, may be lower.", "r²SCAN can choose the wrong magnetic order, or give one to a crystal that really has none."], "caution": "The crystal's structure or ground state is in some doubt; see the notes after the results.", "values": {"sites": {"Sn": {"isomer_shift_mm_per_s": 2.72, "quadrupole_splitting_mm_per_s": 0.35, "Vzz_1e21_V_per_m2": -4.2, "asymmetry": 0, "Vzz_axis": "along c", "contact_hyperfine_field_T": null}}}, "structure": {"cell": {"a": 9.467, "c": 7.398}, "sites": [["Ga", "9d", 0.552, 0, 0], ["Sn", "3a", 0, 0, 0], ["B", "3b", 0, 0, 0.5], ["B", "9e", 0.4482, 0, 0.5], ["O", "9e", 0.5925, 0, 0.5], ["O", "9e", 0.8545, 0, 0.5], ["O", "18f", 0.0275, 0.2137, 0.1817]], "relaxed_in": "r²SCAN", "starting_structure": "a calculated one from the Alexandria database"}, "ground_state": {"method": "r²SCAN", "program": "dft", "energy_above_hull_meV_per_atom": 75, "magnetic_order": "antiferromagnetic"}, "notes_on_the_results": {"notes": ["At Sn the calculation gives a contact hyperfine field of size 726.4 T.", "By Löwdin's projections, Sn's valence shell holds 1.41 s and 1.14 p electrons, of which the p orbital along the axis of Vzz holds 0.41 electrons, and the two across it 0.37 each on average. These counts move charge from anions to cations, so they compare only between sites with like neighbours, and to about 0.03 electron. In our tests an imbalance of under 0.2 electron followed the gradient poorly. In a few test crystals an s electron was worth about +3.6 mm/s of shift, and a p electron −0.4.", "The remaining notes are on the crystal's structure and ground state.", "In r²SCAN, a gap as narrow as this crystal's is often half the real one, or less.", "By the formula's charges, its Sn has a partly filled s shell, so in the real crystal those ions may split into two valences, and have no moments. In our tests the lowest forms of BaBiO₃, SrBiO₃ and BiO₂ had two Bi sites and no moments."]}, "run_times": {"this_property": ["r²SCAN single point with electric field gradients (40 atoms, 320 k-points, spin-polarised): 53 s on 16 vCPUs (AMD EPYC).", "r²SCAN single point (40 atoms, 320 k-points, spin-polarised): 66 s on 16 vCPUs (AMD EPYC).", "Together these used 32 vCPU-minutes."]}}